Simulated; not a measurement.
{"formula": "C10H3Cl6NO", "space_group": "P2_1", "property": "Bader charges", "method": {"name": "r²SCAN+rVV10, with Bader's analysis of the density", "program": "our DFT code", "known_error": "In our tests on over 100 crystals, our DFT code's and VASP's mean charges of an element differed by 0.01 e in the median, and by about 0.3 e at most, in perchlorates, where our DFT code's match a calculation with all the electrons."}, "notes": ["Sites are numbered by element in the order of the structure's list, and are given only where an element's atoms differ by 0.05 e or more.", "A Bader charge is not an oxidation state: in a salt it's usually smaller, and in an alloy it also counts how the atoms share the space.", "Our own script averages the atoms' charges, and gives any maximum of the density on a bond between two like atoms of a non-metal or metalloid to those atoms.", "The remaining notes are on the crystal's structure and ground state.", "In a crystal of molecules, the gap in r²SCAN+rVV10 was typically 35 to 45% narrower than by G₀W₀ in our tests."], "values": {"mean_charges_e": {"C": 0.28, "H": 0.28, "O": -1.18, "N": -1.34, "Cl": -0.19}, "charges_of_unlike_sites_e": {"C1": 0.14, "C2": 0.17, "C3": 0.41, "C4": 0.57, "C5": 0.11, "C6": 0.16, "C7": 0.45, "C8": 0.07, "C9": 0.61, "C10": 0.13, "H1": 0.13, "H2": 0.61, "H3": 0.11, "Cl1": -0.21, "Cl2": -0.21, "Cl3": -0.21, "Cl4": -0.21, "Cl5": -0.16, "Cl6": -0.15}, "mean_basin_volumes_Å3": {"C": 9.5, "H": 5.3, "O": 15.4, "N": 10.2, "Cl": 30.5}}, "structure": {"cell": {"a": 8.721, "b": 7.666, "c": 9.806, "beta": 98.86}, "sites": [["C", "2a", 0.0038, 0.0232, 0.1012], ["C", "2a", 0.0844, 0.025, 0.986], ["C", "2a", 0.1098, 0.9969, 0.2181], ["C", "2a", 0.2388, 1, 0.0364], ["C", "2a", 0.3107, 0.3783, 0.5927], ["C", "2a", 0.36, 0.5518, 0.6084], ["C", "2a", 0.3975, 0.9488, 0.2628], ["C", "2a", 0.4046, 0.2415, 0.6462], ["C", "2a", 0.4489, 0.7767, 0.281], ["C", "2a", 0.493, 0.0856, 0.3178], ["H", "2a", 0.095, 0.9877, 0.3248], ["H", "2a", 0.2611, 0.6791, 0.1815], ["H", "2a", 0.3644, 0.1081, 0.6338], ["O", "2a", 0.3621, 0.6416, 0.2278], ["N", "2a", 0.2541, 0.9813, 0.1776], ["Cl", "2a", 0.0068, 0.0469, 0.8166], ["Cl", "2a", 0.1288, 0.3296, 0.5064], ["Cl", "2a", 0.1923, 0.5453, 0.9075], ["Cl", "2a", 0.2396, 0.7203, 0.5457], ["Cl", "2a", 0.3933, 0.991, 0.9521], ["Cl", "2a", 0.4284, 0.2942, 0.2875]], "relaxed_in": "r²SCAN+rVV10", "starting_structure": "a measured one from the Crystallography Open Database"}, "ground_state": {"method": "r²SCAN+rVV10", "program": "our DFT code", "energy_above_hull_meV_per_atom": 225, "magnetic_order": "none"}, "run_times": {"this_property": ["Our DFT code, r²SCAN+rVV10 single point with Bader charges (42 atoms, 60 k-points): 41 s on 16 vCPUs (Intel Xeon)."]}}